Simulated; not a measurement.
{"reaction": "TiCp(NH2)3 → TiCp(NH2)2 + NH2", "what": "Loss of NH2 from triamido(cyclopentadienyl)titanium as a radical, in the gas", "ligands": {"Cp": "cyclopentadienyl", "NH2": "amido"}, "about": "Each species is calculated as one uncharged molecule in vacuum, in its lowest form found, whatever its form in a real solid, liquid or vapour. Molecules are chosen to fill series, and some have never been made.", "series": ["Loss of NH2 from MCp(NH2)3 as a radical, in the gas", "Loss of X from TiCpX3 as a radical, in the gas", "Loss of NH2 from Ti(NH2)3Z as a radical, in the gas", "Loss of NH2 from Ti(NH2)ₙCp₄₋ₙ as a radical, in the gas"], "method": {"program": "The DFT code, in Gaussian basis sets, with all electrons and scalar relativity (X2C).", "structures": "Shapes, conformers and spins were searched with the learned potential OrbMol-v2. The lowest few of each spin were then relaxed in PBE0-D3(BJ), which also gave the harmonic vibrations. That used x2c-TZVPPall on C and H, and the energies' basis on other atoms.", "energies": "Single points on those structures, each with a search for lower electronic states, in x2c-TZVPPall (quadruple zeta from K on) with added diffuse functions, and with no counterpoise correction. Open shells are unrestricted, and so is a singlet where that lowers it. Each species has the spin that is lowest in ωB97M-V, which is the main method. ωB97M(2) is a double hybrid. Its second-order term can fail badly for a partly filled d shell, above all in the first row.", "CCSD(T)": "On restricted Hartree–Fock orbitals, in x2c-TZVPPall, plus MP2's change on going to x2c-QZVPPall with added diffuse functions. Hf to Hg instead have cc-pwCVTZ-PP and cc-pwCVQZ-PP, with core potentials. The valence is correlated, with any shells just under it, and the rest is frozen. It isn't extrapolated to a complete basis.", "thermal_terms": "An ideal gas at 1 bar, of rigid rotors with PBE0-D3(BJ)'s unscaled harmonic vibrations. The entropy of modes under about 100 cm⁻¹ is damped by Grimme's formula. Only one conformer counts, so entropies and free energies of floppy molecules are rough. All the methods share these terms, and the spin–orbit shift.", "charges_and_bond_orders": "Intrinsic charges and spin populations come from the DFT code's own form of intrinsic atomic orbitals, and bond orders are Wiberg–Mayer indices in similar orbitals.", "spin_orbit_coupling": "Only degenerate radicals' first-order lowering is counted, from their PBE0 orbitals, or for a free atom from the DFT code's built-in PBE atom."}, "check_against_measurements": "This reaction counts as unchecked, as the check had too few cases like it. On 30 measured transition metals' bond enthalpies (nearly all to F, Cl or methyl, and none of them to Zr or Hf), ωB97M-V is off by a mean of 18 kJ/mol (4.8%), and passes the marks that were set beforehand.", "check_of_the_search": "Of 139 random reactions that were searched again, with 2.5 times the effort and other random starts, 0 of 263 species and 2 of 32 saddles came out over 4 kJ/mol lower. The largest fall in a barrier was 41 kJ/mol (13%). The reaction enthalpies moved by a mean of 0.1 kJ/mol (0.04%). That leaves out 1 whose repeat hadn't ended.", "doubts": ["Some of these results are doubtful; see the notes after them."], "products_less_reactants": {"enthalpy_at_298_K_kJ_per_mol": {"ωB97M-V": 296.2, "PBE0-D3(BJ)": 300.2, "r²SCAN-D4": 319.3, "ωB97M(2)": 321.8, "CCSD(T)": 322.9}, "agreement": "The 5 values agree on its sign. They span 27 kJ/mol, or 9% of ωB97M-V's.", "its_parts_kJ_per_mol": {"ωB97M-V electronic energy": 311.6, "spin–orbit shift": 0.0, "PBE0-D3(BJ) zero-point energy": -21.5, "heating to 298 K": 6.2}, "PBE0-D3(BJ)_entropy_at_298_K_J_per_mol_K": 182, "ωB97M-V_Gibbs_energy_at_1_bar_kJ_per_mol": {"298 K": 242, "500 K": 206, "700 K": 170}, "D3(BJ)_dispersion's_part_of_PBE0's_value_kJ_per_mol": 10.8}, "the_broken_bond_in_PBE0-D3(BJ)": {"ligand": "NH2", "distances_Å": {"Ti–N": 1.907}, "bond_order": 1.04, "relaxed_force_constant_N_per_m": 302, "ligand's_intrinsic_charge_e": -0.33, "ligand's_Bader_charge_e": -0.54, "electronic_energy_to_part_the_unrelaxed_fragments_kJ_per_mol": 370, "their_relaxation_afterwards_kJ_per_mol": {"the rest": -52, "the ligand": -3}}, "ceilings_on_the_rate": {"method": "A rough ceiling, as no path was searched: the equilibrium constant, times the rate at which the two products would rejoin if every collision of hard spheres 5 Å across did so, and at most kT/h. A barrier to rejoining, a change of spin or the need to line up makes the real rate lower, perhaps by powers of ten. It's the forward rate alone, in the high-pressure limit, so a small molecule at a reactor's pressure can be far slower, and a surface far faster. The rates aren't checked against measurements, and an error of 10 kJ/mol changes one 8-fold at 300 °C. The methods share their entropies, whose error can be tenfold too, and isn't in the spread.", "200 °C": {"log10_of_the_rate_per_s": {"ωB97M-V": -13.2, "PBE0-D3(BJ)": -13.7, "r²SCAN-D4": -15.8, "ωB97M(2)": -16.1, "CCSD(T)": -16.2}, "spread_across_methods_in_powers_of_ten": 2.9, "in_ωB97M-V": {"set_by": "the products' parting", "ΔH_kJ_per_mol": 296, "log10_of_the_prefactor_of_exp(−ΔH/RT)_per_s": 19.4}}, "300 °C": {"log10_of_the_rate_per_s": {"ωB97M-V": -7.6, "PBE0-D3(BJ)": -8.0, "r²SCAN-D4": -9.7, "ωB97M(2)": -9.9, "CCSD(T)": -10.0}, "spread_across_methods_in_powers_of_ten": 2.4, "in_ωB97M-V": {"set_by": "the products' parting", "ΔH_kJ_per_mol": 295, "log10_of_the_prefactor_of_exp(−ΔH/RT)_per_s": 19.3}}, "400 °C": {"log10_of_the_rate_per_s": {"ωB97M-V": -3.7, "PBE0-D3(BJ)": -4.0, "r²SCAN-D4": -5.4, "ωB97M(2)": -5.6, "CCSD(T)": -5.7}, "spread_across_methods_in_powers_of_ten": 2.1, "in_ωB97M-V": {"set_by": "the products' parting", "ΔH_kJ_per_mol": 294, "log10_of_the_prefactor_of_exp(−ΔH/RT)_per_s": 19.1}}}, "species": [{"species": "TiCp(NH2)3", "name": "triamido(cyclopentadienyl)titanium", "formula": "C5H11N3Ti", "spin": "singlet", "starts_relaxed": {"by the learned potential": 32, "by DFT, until clearly higher": 3}, "in_PBE0-D3(BJ)": {"bonds_to_the_centre": [{"ligand": "Cp", "count": 1, "binds": "by 5 of its 5 possible donor atoms", "distances_Å": {"Ti–C": [2.345, 2.368, 2.369, 2.419, 2.419]}, "sum_of_those_bonds'_orders": 1.09, "ligand's_intrinsic_charge_e": -0.35}, {"ligand": "NH2", "count": 3, "distances_Å": {"Ti–N": 1.907}, "bond_order": 1.04, "relaxed_force_constant_N_per_m": 302, "ligand's_intrinsic_charge_e": -0.33}], "angles_degrees": {"Cp–Ti–N": [111, 126], "N–Ti–N": [97, 113]}, "centre's_charge_e": {"intrinsic": 1.35, "Bader": 2.09}, "dipole_moment_D": 0.02, "highest_filled_level_eV": -6.47, "orbital_gap_eV": 5.79, "zero_point_energy_kJ_per_mol": 422.1, "entropy_at_298_K_J_per_mol_K": 422, "strongest_harmonic_infrared_bands_[cm⁻¹,km/mol]": [[470, 126], [497, 128], [685, 137], [698, 142], [820, 145]], "atoms_Å": "Ti 0.000 0.000 0.000; C 0.009 1.740 1.607; C 1.340 1.328 1.393; C 1.686 1.661 0.067; C 0.572 2.289 -0.531; C -0.461 2.338 0.419; H -0.561 1.593 2.511; H 1.969 0.817 2.103; H 2.626 1.444 -0.416; H 0.510 2.635 -1.550; H -1.453 2.726 0.253; N 0.474 -0.339 -1.816; H 0.868 0.269 -2.515; H 0.198 -1.212 -2.245; N -1.863 -0.233 0.336; H -2.561 0.425 0.641; H -2.310 -1.100 0.068; N 0.592 -1.663 0.724; H 1.453 -2.120 0.459; H 0.243 -2.065 1.581"}}, {"species": "TiCp(NH2)2", "name": "diamido(cyclopentadienyl)titanium", "formula": "C5H9N2Ti", "spin": "doublet", "⟨S²⟩_in_ωB97M-V": 0.753, "starts_relaxed": {"by the learned potential": 32, "by DFT, until clearly higher": 1}, "in_PBE0-D3(BJ)": {"bonds_to_the_centre": [{"ligand": "Cp", "count": 1, "binds": "by 5 of its 5 possible donor atoms", "distances_Å": {"Ti–C": [2.352, 2.358, 2.361, 2.38, 2.381]}, "sum_of_those_bonds'_orders": 1.06, "ligand's_intrinsic_charge_e": -0.44}, {"ligand": "NH2", "count": 2, "distances_Å": {"Ti–N": 1.918}, "bond_order": 0.99, "relaxed_force_constant_N_per_m": 294, "ligand's_intrinsic_charge_e": -0.4}], "angles_degrees": {"Cp–Ti–N": [120, 123], "N–Ti–N": [117]}, "centre's_charge_e": {"intrinsic": 1.23, "Bader": 1.78}, "centre's_intrinsic_spin_population": 1.06, "dipole_moment_D": 0.56, "highest_filled_level_eV": -4.99, "orbital_gap_eV": 4.16, "zero_point_energy_kJ_per_mol": 350.2, "entropy_at_298_K_J_per_mol_K": 409, "strongest_harmonic_infrared_bands_[cm⁻¹,km/mol]": [[480, 171], [641, 85], [694, 151], [812, 157], [1533, 69]], "atoms_Å": "Ti 0.000 0.000 0.000; C -1.505 1.664 -0.735; C -1.052 2.030 0.552; C -1.503 1.061 1.475; C -2.254 0.105 0.757; C -2.254 0.475 -0.603; H -1.319 2.199 -1.653; H -0.435 2.885 0.785; H -1.316 1.056 2.537; H -2.716 -0.777 1.174; H -2.717 -0.072 -1.410; N 1.754 0.766 0.132; H 2.059 1.705 0.337; H 2.579 0.198 -0.019; N -0.091 -1.863 -0.441; H 0.756 -2.401 -0.583; H -0.877 -2.481 -0.576"}}, {"species": "NH2", "name": "aminyl radical", "formula": "H2N", "smiles": "[NH2]", "spin": "doublet", "⟨S²⟩_in_ωB97M-V": 0.753}], "notes_on_the_results": {"doubts": ["ωB97M-V's reaction energy is 27 kJ/mol below CCSD(T)'s 338 (both electronic), so the main value is unsure."]}, "run_times": ["search over shapes, conformers and spins, with the learned potential OrbMol-v2, 3 runs (3 to 20 atoms): 13 to 158 s each on 4 vCPUs (AMD EPYC).", "PBE0-D3(BJ) relaxations and vibrations, in the DFT code, 2 runs (17 to 20 atoms): 616 to 796 s each on 8 vCPUs (Intel Xeon).", "single points in four functionals, with PBE0's charges and bond orders, in the DFT code, 2 runs (17 to 20 atoms): 225 to 308 s each on 8 vCPUs (AMD EPYC).", "PBE0-D3(BJ) relaxations and vibrations, in the DFT code (3 atoms): 11 s on 4 vCPUs (AMD EPYC).", "single points in four functionals, with PBE0's charges and bond orders, in the DFT code (3 atoms): 13 s on 4 vCPUs (AMD EPYC).", "CCSD(T) in a triple-zeta basis, and MP2 in a quadruple-zeta one, in the DFT code, 2 runs (17 to 20 atoms): 367 to 1,096 s each on 32 vCPUs (AMD EPYC).", "CCSD(T) in a triple-zeta basis, and MP2 in a quadruple-zeta one, in the DFT code, in which at least one calculation stopped for want of memory (17 atoms): 276 s on 16 vCPUs (AMD EPYC).", "CCSD(T) in a triple-zeta basis, and MP2 in a quadruple-zeta one, in the DFT code (3 atoms): 6 s on 4 vCPUs (AMD EPYC).", "PBE0-D3(BJ) single points of the two unrelaxed fragments, in the DFT code (17 atoms): 31 s on 4 vCPUs (AMD EPYC)."]}